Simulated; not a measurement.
{"formula": "LaMgAl", "space_group": "P6_3/mmc", "property": "relaxed structure and formation energy", "method": {"name": "r²SCAN", "program": "dft", "known_error": "On alloys and other crystals with few anions or none in our tests, it missed measured formation enthalpies by 0.05 eV per atom and volumes by 1.5% on average. Its competing phases and elements may have used any of our builds. Put on one zero, their energies agreed within 0.13 meV per atom in nine of ten, but about one magnetic run in fifty ended in another state."}, "notes": ["A learned potential took the relaxation's first steps, and DFT finished it. No distortion of lower symmetry was looked for, except any that an order of spins or orbitals brings, so the crystal may be unstable against one.", "The hull is built from a list of measured and predicted phases of these elements, in the same method. Most of those were relaxed by a learned potential and then loosely by DFT, which in a few left the potential's cell as it was.", "The states at the Fermi level are averaged over about 0.1 eV.", "The formation energy is relative to double hcp La, hcp Mg and fcc Al."], "structure": {"cell": {"a": 5.279, "c": 6.548}, "sites": [["La", "2c", "1/3", "2/3", 0.25], ["Mg", "2a", 0, 0, 0], ["Al", "2d", "1/3", "2/3", 0.75]], "relaxed_in": "r²SCAN", "before_relaxation": {"source": "a calculated one from the Alexandria database", "space_group": "P6_3/mmc", "cell": {"a": 5.274, "c": 6.529}, "sites": [["La", "2c", "1/3", "2/3", 0.25], ["Mg", "2a", 0, 0, 0], ["Al", "2d", "1/3", "2/3", 0.75]]}}, "values": {"formation_energy_eV_per_atom": -0.286, "energy_above_hull_meV_per_atom": 66, "cohesive_energy_eV_per_atom": 3.36, "band_gap_eV": 0.0, "states_at_fermi_level_per_eV_per_atom": 0.27, "unenhanced_sommerfeld_coefficient_mJ_per_K2_per_mol_of_atoms": 0.63, "density_g_per_cm3": 4.0, "volume_Å3_per_atom": 26.34, "magnetic_order": "none", "dimensions_of_bonding": 3, "is_polar": false, "nearest_neighbours_Å": {"La–Al": 3.05, "Mg–Mg": 3.27}, "neighbours": {"La": "5 Al (3 at 3.05 and 2 at 3.27 Å) and 6 Mg at 3.46 Å", "Mg": "2 Mg at 3.27 Å, 6 La at 3.46 Å and 6 Al at 3.46 Å", "Al": "5 La (3 at 3.05 and 2 at 3.27 Å) and 6 Mg at 3.46 Å"}, "lowest_mixture_of_other_formulas": [{"formula": "LaMg3", "space_group": "Fm-3m", "share_of_atoms": 0.444, "formation_energy_eV_per_atom": -0.152, "structure_is_from": "the Materials Project"}, {"formula": "LaAl2", "space_group": "Fd-3m", "share_of_atoms": 0.333, "formation_energy_eV_per_atom": -0.541, "structure_is_from": "the Materials Project"}, {"formula": "LaAl", "space_group": "Cmcm", "share_of_atoms": 0.222, "formation_energy_eV_per_atom": -0.466, "structure_is_from": "the Materials Project"}], "energy_above_that_mixture_meV_per_atom": 66}, "notes_on_the_results": {"notes": ["Another structure of this formula, one built by analogy with a form of YMgAl, in space group P-62m, lies 57 meV per atom below the crystal. That structure has a formation energy of −0.343 eV per atom and 26.9 Å³ per atom, and is listed with 9 atoms in its primitive cell. On its own mesh of k-points, that structure's gap is zero in r²SCAN.", "No lower state came from starting with parallel spins.", "Its electrons could fill whole bands, but these overlap the next by at least 0.95 eV."]}, "run_times": {"relaxation_and_ground_state": ["The learned potential PET-MAD, first guess at the structure, which DFT may not use (6 atoms): 13 s on 4 vCPUs (Intel Xeon).", "r²SCAN single point, 5 runs (6 atoms): from 9 s (100 k-points, spin-polarised) to 13 s (294 k-points, spin-polarised, light settings) on 4 vCPUs (Intel Xeon), summing to 56 s.", "r²SCAN relaxation (6 atoms, 294 k-points, 5 steps): 15 s on 4 vCPUs (Intel Xeon).", "r²SCAN single point with band energies (6 atoms, 384 k-points, bands at 132 k-points): 12 s on 4 vCPUs (Intel Xeon).", "Together these used 6.4 vCPU-minutes."]}}